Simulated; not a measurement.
{"formula": "ZrCoRhSn", "space_group": "F-43m", "property": "magnetic moments under pressure", "method": {"name": "r²SCAN, from cells of slightly less and more volume with the shape and atoms relaxed, at 0 K", "program": "dft", "known_error": "In our tests of r²SCAN on three strongly magnetic metals, the net moment's fall with pressure was within 12% of the measured one in two of them, but three times too small in YFe₂, and in 29 crystals whose d ln m/d ln V was 1 or more, another meta-GGA found no magnetic order in half, and typically differed by a factor of two in the rest."}, "notes": ["The values leave out spin–orbit coupling.", "The remaining notes are on the crystal's structure and ground state.", "r²SCAN puts the magnetic metals Cr, Fe and Co too low in energy beside many of their compounds, so one that has been made can seem unstable, most of all where that element is among its competing phases.", "r²SCAN can give a metal moments that are too large, or that the real one lacks, and can choose the wrong order."], "values": {"log_moment_slope_with_log_volume": 0.46, "hydrostatic_bulk_modulus_GPa": 168}, "structure": {"cell": {"a": 6.411}, "sites": [["Zr", "4a", 0, 0, 0], ["Co", "4c", 0.25, 0.25, 0.25], ["Rh", "4d", 0.75, 0.75, 0.75], ["Sn", "4b", 0.5, 0.5, 0.5]], "relaxed_in": "r²SCAN", "starting_structure": "a calculated one from the Open Quantum Materials Database"}, "ground_state": {"method": "r²SCAN", "program": "dft", "energy_above_hull_meV_per_atom": 6, "magnetic_order": "ferromagnetic"}, "notes_on_the_results": {"notes": ["With 2% less and more volume (steps of 0.02 in ln V), and the shape and atoms relaxed, in the same magnetic order, the pressure changes by +3.52 and −3.20 GPa, which is a bulk modulus of 168 GPa.", "The integral of the spin density's size, which is 0.57 μB per atom, changes by −0.88% when squeezed and by +0.98% when stretched, so d ln m/d ln V is 0.46. The net moment doesn't change."]}, "run_times": {"this_property": ["r²SCAN relaxation in a fixed cell, 3 runs (4 atoms, 15×15×15 k-mesh, spin-polarised, 1 step): 6 to 11 s each on 16 vCPUs (AMD EPYC), summing to 28 s."]}}